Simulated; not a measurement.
{"formula": "Y4GaSeS2", "space_group": "P2/m", "property": "optical response and colour of a metal", "method": {"name": "r²SCAN", "program": "dft", "known_error": "In our tests on 21 metals, its reflectance near 633 nm missed the measured one by 4 percentage points in the median, but by 19 to 28 in copper, TiN and AuAl₂, and in an earlier test by 38 in VN."}, "notes": ["The spectrum is that of independent particles, without local fields or spin–orbit coupling. The free electrons' damping isn't calculated, but taken as 0.1 eV. The transitions between bands are smeared by 0.1 eV, and their lifetimes, which would smooth peaks and dips, are left out.", "A reflectance is a flat surface's at normal incidence, and the colour is that of its mirror reflection in daylight. They and ε are means over polarisations. The film is free-standing and has that mean ε, and the sunlight is AM1.5G. The sphere is far smaller than the wavelength, and a value for a range is a mean over photon energy.", "The lowest plasmon is taken as the first energy at which ε₁ rises through zero with an ε₂ under 2, or under 5 if that zero is sharp. The strongest peak of energy loss can lie far higher. Over 8 eV ε₁ often grazes zero, so the plasmon can be many eV wide, and another zero could have counted. Its energy hasn't been tested against measurement."], "values": {"unscreened_plasma_energy_of_free_electrons_eV": 3.63, "least_unscreened_plasma_energy_over_polarisations_eV": 3.28, "polarisation_of_plasmon_and_onset": "in the direction in which the crystal conducts best", "lowest_plasmon_eV": 12.48, "interband_onset_eV": null, "reflectance_percent": {"450 nm": 32, "550 nm": 36, "633 nm": 42, "650 nm": 42}, "permittivity_at_633_nm": {"ε1": -0.04, "ε2": 9.4}, "interband_ε2": {"0.5 eV": 20, "0.75 eV": 19, "1 eV": 18, "1.25 eV": 14, "1.5 eV": 11, "2 eV": 8.9, "3 eV": 6.5, "5 eV": 5.8}, "plasmonic_quality_−ε1/ε2_at_633_nm": 0.0, "colour_CIELAB": {"L*": 67, "a*": 3, "b*": 6, "C*": 7}, "sunlight_absorbed_by_an_opaque_piece_percent": 54, "daylight_through_a_10_nm_film_percent": 48, "width_of_hyperbolic_range_eV": 0.0, "absorption_of_a_small_sphere_in_water_um2_per_um3": {"400 to 700 nm": 25, "700 to 1350 nm": 10}, "mean_interband_ε2_from_800_to_2500_nm": 17}, "structure": {"cell": {"a": 7.005, "b": 3.943, "c": 7.064, "beta": 108.86}, "sites": [["Y", "2m", 0.2558, 0, 0.7628], ["Y", "2n", 0.2544, 0.5, 0.2487], ["Ga", "1a", 0, 0, 0], ["Se", "1f", 0, 0.5, 0.5], ["S", "1e", 0.5, 0.5, 0], ["S", "1g", 0.5, 0, 0.5]], "relaxed_in": "r²SCAN", "starting_structure": "a calculated one from the Alexandria database"}, "ground_state": {"method": "r²SCAN", "program": "dft", "energy_above_hull_meV_per_atom": 36, "magnetic_order": "none"}, "notes_on_the_results": {"notes": ["The free electrons' plasma energy is 3.63 eV (4.0 at 31° from a, 3.6 along b and 3.3 at 50° from c). The plasmon is given for light polarised in the direction in which the crystal conducts best. That polarisation's ε₁ first rises through zero at 0.91 eV, but with an ε₂ of 14 that is too damped to count as a plasmon. The lowest zero that is sharp, or has little loss, is the plasmon at 12.48 eV.", "For light polarised in the direction in which the crystal conducts best, the ε₂ of the transitions between bands is already over 1 at 0.3 eV, the lowest energy that is looked at, so no onset is given. A clear window, in which it stays under 1 just above the plasmon, is looked for only where the plasmon lies under 5 eV.", "At 633 nm, by axis, ε is −1.8 + 8.2i along b, 0.52 + 9.6i at 51° from c and 1.2 + 10i at 32° from a. Depending on the polarisation, the reflectance runs from 40 to 44%, a contrast of 4 points.", "Between 0.5 and 5 eV, a small sphere of it in water absorbs with its most prominent peak at 3.24 eV, where its cross-section for each volume is 38 μm² per μm³ and ε is 0.21 + 5.0i for the polarisation that absorbs most. The sphere's plasmon needs ε₁ near −3.5 and a small ε₂.", "From 1.41 eV to 2.37 eV, ε₁ is negative for one polarisation and positive for another, and that is the widest of several such stretches. But to count as hyperbolic it has to be larger in size than ε₂ in both, and no such range is 0.05 eV wide. Within that stretch it comes nearest at 2.15 eV, where ε is −1.0 + 6.8i along b and 1.3 + 8.9i at 21° from c."]}, "run_times": {"this_property": ["r²SCAN single point with independent-particle optics (8 atoms, 324 k-points, 117 bands, k·p interpolation between the k-points): 2.2 min on 4 vCPUs (AMD EPYC)."]}}